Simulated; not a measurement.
{"formula": "Gd2MnSbO7", "space_group": "Imma", "property": "Bader charges", "method": {"name": "r²SCAN+U (U = 1.7 eV on Mn), with Bader's analysis of the density", "program": "our DFT code", "known_error": "In our tests on over 100 crystals, our DFT code's and VASP's mean charges of an element differed by 0.01 e in the median, and by about 0.3 e at most, in perchlorates, where our DFT code's match a calculation with all the electrons."}, "notes": ["Sites are numbered by element in the order of the structure's list, and are given only where an element's atoms differ by 0.05 e or more.", "A Bader charge is not an oxidation state: in a salt it's usually smaller, and in an alloy it also counts how the atoms share the space.", "Our own script averages the atoms' charges, and gives any maximum of the density on a bond between two like atoms of a non-metal or metalloid to those atoms.", "The values leave out spin–orbit coupling.", "The remaining notes are on the crystal's structure and ground state.", "In our tests on oxides, the gap in r²SCAN with a U missed measured ones by 0.5 eV on average, and was about as often too wide as too narrow.", "r²SCAN+U can choose the wrong magnetic order, or give one to a crystal that really has none."], "caution": "The crystal's structure or ground state is in some doubt; see the notes after the results.", "values": {"mean_charges_e": {"Gd": 2.19, "Mn": 1.87, "Sb": 3.06, "O": -1.33}, "charges_of_unlike_sites_e": {"O1": -1.39, "O2": -1.36, "O3": -1.24, "O4": -1.33}, "mean_basin_volumes_Å3": {"Gd": 14.2, "Mn": 8.2, "Sb": 9.0, "O": 13.1}}, "structure": {"cell": {"a": 7.121, "b": 7.457, "c": 10.346}, "sites": [["Gd", "4a", 0, 0, 0], ["Gd", "4c", 0.25, 0.25, 0.25], ["Mn", "4d", 0.25, 0.25, 0.75], ["Sb", "4b", 0, 0, 0.5], ["O", "4e", 0, 0.25, 0.1225], ["O", "4e", 0, 0.25, 0.4254], ["O", "4e", 0, 0.25, 0.8278], ["O", "16j", 0.2047, 0.0342, 0.6252]], "relaxed_in": "r²SCAN+U (U = 1.7 eV on Mn)", "starting_structure": "a calculated one from the Materials Project"}, "ground_state": {"method": "r²SCAN+U", "program": "our DFT code", "energy_above_hull_meV_per_atom": 9, "magnetic_order": "ferrimagnetic", "kind_of_order_is_decided_in_this_method": false}, "notes_on_the_results": {"notes": ["The remaining notes are on the crystal's structure and ground state.", "The magnetic order is undecided, since the lowest states are too close to rank with confidence."]}, "run_times": {"this_property": ["Our DFT code, r²SCAN+U single point with Bader charges (22 atoms, 144 k-points, spin-polarised): 43 s on 16 vCPUs (AMD EPYC)."]}}